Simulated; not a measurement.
{"material": "amorphous Ta₈₁Hf₁₃Ge₆ oxide", "family": "optical oxide films and glasses", "design": {"base": "Ta", "second": "Hf", "second_percent": 13, "third": "Ge", "third_percent": 6, "fourth": null, "fourth_percent": 0}, "nominal_atomic_percent": {"Ge": 1.76, "Hf": 3.82, "O": 70.63, "Ta": 23.79}, "method": "One cell of this glass, which learned potentials quenched from the melt and DFT then relaxed. One cell's values scatter about the glass's. Springs kept the hot anions from pairing. So fast a quench leaves more disorder than a real glass has, and the composition may really crystallise or unmix. VASP then calculated the cells in r²SCAN+rVV10 at one k-point, without spin. A cell counts as relaxed if no force is over 0.15 eV/Å. A learned potential proposes how the ions follow a strain or a field, and directions in which it slides are pinned. That can leave one cell's modulus a fifth too high. The moduli are Voigt's averages, an upper bound. Neighbours are counted within 1.32 times the cation's usual distance to its three nearest anions, and their means are over the cations. The mean bond length averages each kind of bond's median. The formation energy is from the elements' crystals and molecules, whose runs had their own cutoff and k-meshes, with no correction. The electrons' responses are plain r²SCAN's. The spectrum is of independent electrons on a finer mesh, with the empty bands raised by HSE06's shift. Tauc's line is fitted where α is 30,000 to 200,000 per cm, and no gap is given where it ends well below the cells' lowest transitions. The index is at 633 nm, from ε∞ in a finite field, with that spectrum's dispersion.", "check_against_measurements": {"summary": "Against measurements on dense films and bulk glasses of oxides and oxynitrides, this method's mean error, and its root-mean-square error in a change, were: density 1% low and 5% (45 cases); Young's modulus 18% low and 21% (29 cases); index 1% high and 3% (34 cases); dielectric constant κ 3% low and 37% (76 cases); Tauc gap 13% low and 23% (31 cases, and 1 with no value). Over amorphous materials of all sorts, they were 1% high and 2% for 50 bond lengths, and 1% high and 13% for 53 coordination numbers. No formation energy or thermal conductivity was compared.", "properties": {"density": {"bar": "met", "least_change_taken_as_resolved": "12%"}, "Young's modulus": {"bar": "missed, with an error in a change of 21% (23% among films), against a bar of 11% and 64% for predicting no change", "least_change_taken_as_resolved": "26%"}, "refractive index": {"bar": "missed, with an error in a change of 4.1% among films, against a bar of 3.5% and 19% for predicting no change", "least_change_taken_as_resolved": "7%"}, "dielectric constant κ": {"bar": "missed, with an error in a change of 37% (45% among films), against a bar of 15% and 90% for predicting no change", "least_change_taken_as_resolved": "57%"}, "Tauc gap": {"bar": "missed, with an error in a change of 23%, against a bar of 9% and 39% for predicting no change", "least_change_taken_as_resolved": "26%"}, "mean bond length": {"bar": "missed, with an error in a change of 2.7% among films, against a bar of 2% and 22% for predicting no change", "least_change_taken_as_resolved": "4%"}, "mean coordination number": {"bar": "missed, with an error in a change of 13% (15% among films), against a bar of 10% and 69% for predicting no change", "least_change_taken_as_resolved": "17%"}}}, "atoms_in_the_cell": {"Ge": 1, "Hf": 4, "O": 70, "Ta": 24}, "density_g_per_cm3": 7.834, "youngs_modulus_gpa": 118.071, "mean_coordination": 5.793, "mean_bond_length_angstrom": 1.985, "formation_energy_ev_per_atom": -3.077, "static_dielectric_constant": 18.945, "refractive_index": 2.123, "tauc_gap_ev": 4.572, "bulk_modulus_gpa": 76.037, "shear_modulus_gpa": 47.563, "electronic_dielectric_constant": 4.326, "hse06_gap_between_levels_at_gamma_ev": 4.466, "failures": [], "structure_from_the_learned_potential": {"cubic_cell_side_angstrom": 11.036, "positions_angstrom": {"Ge": [[5.931, 7.989, 9.995]], "Hf": [[9.436, 10.551, 6.895], [3.675, 4.145, 5.266], [2.73, 1.425, 10.848], [10.006, 1.754, 9.852]], "O": [[7.166, 6.979, 9.374], [10.668, 2.57, 0.594], [0.745, 5.194, 7.389], [10.071, 0.055, 0.15], [7.167, 2.836, 1.681], [6.635, 0.97, 0.032], [2.954, 8.275, 0.447], [8.353, 8.795, 6.776], [2.135, 8.067, 3.646], [2.464, 9.724, 7.867], [7.32, 3.173, 4.727], [7.422, 4.881, 11.011], [5.102, 10.397, 7.641], [9.897, 9.81, 5.026], [2.254, 3.11, 0.769], [5.276, 8.427, 3.404], [6.482, 9.663, 9.995], [8.249, 2.675, 9.974], [1.717, 2.988, 6.132], [4.602, 5.921, 5.078], [8.651, 4.882, 3.172], [8.944, 0.742, 2.348], [3.587, 4.659, 7.339], [1.824, 10.237, 5.385], [9.09, 6.008, 6.258], [1.958, 7.133, 8.845], [7.796, 7.77, 4.134], [3.766, 10.654, 10.051], [5.77, 4.014, 9.117], [4.432, 8.08, 9.163], [10.23, 7.367, 3.731], [5.032, 3.45, 3.648], [8.378, 7.033, 1.47], [9.209, 0.142, 8.892], [0.294, 1.965, 3.259], [6.153, 0.898, 3.214], [6.136, 1.619, 8.133], [10.414, 3.805, 5.398], [0.254, 4.647, 2.645], [5.603, 7.237, 0.577], [1.083, 1.167, 9.496], [0.919, 4.709, 9.978], [0.142, 0.674, 6.8], [8.276, 3.497, 7.281], [2.76, 2.593, 3.988], [6.277, 5.843, 2.743], [3.2, 1.194, 7.411], [2.198, 5.652, 1.002], [4.147, 0.336, 4.826], [0.222, 7.37, 1.494], [4.656, 1.953, 10.013], [3.704, 5.563, 10.008], [0.132, 7.847, 5.882], [1.51, 0.485, 1.05], [2.032, 5.003, 4.507], [9.429, 5.41, 8.873], [3.92, 8.627, 5.772], [5.075, 4.101, 0.858], [1.018, 9.377, 10.308], [0.257, 10.035, 2.843], [10.596, 9.297, 8.055], [7.13, 9.573, 1.825], [3.908, 1.146, 1.667], [7.991, 0.792, 6.22], [2.65, 3.132, 8.964], [10.037, 5.347, 0.527], [9.428, 8.02, 10.325], [10.7, 2.894, 8.211], [5.137, 2.957, 6.335], [3.73, 6.534, 2.502]], "Ta": [[6.891, 7.734, 2.538], [4.296, 1.594, 3.371], [10.272, 9.594, 9.822], [6.622, 3.179, 10.708], [9.87, 6.11, 2.391], [3.595, 10.424, 6.424], [3.984, 7.466, 4.289], [8.667, 6.199, 10.329], [7.11, 2.375, 6.454], [5.477, 0.12, 9.365], [4.274, 5.721, 0.717], [6.906, 4.057, 3.086], [1.312, 1.803, 7.611], [0.885, 3.468, 4.327], [2.657, 8.782, 9.451], [7.236, 0.424, 1.795], [0.717, 4.143, 0.734], [2.015, 7.412, 1.749], [9.225, 7.731, 5.547], [10.942, 0.597, 1.945], [4.484, 3.003, 8.227], [2.174, 5.25, 8.674], [0.619, 9.147, 4.574], [9.99, 4.554, 7.167]]}}, "structure_relaxed_by_dft": {"cubic_cell_side_angstrom": 10.982, "positions_angstrom": {"Ge": [[5.903, 7.947, 9.907]], "Hf": [[9.373, 10.518, 6.858], [3.679, 4.132, 5.225], [2.716, 1.379, 10.797], [9.971, 1.764, 9.81]], "O": [[7.118, 6.902, 9.3], [10.625, 2.554, 0.615], [0.75, 5.198, 7.355], [9.998, 0.07, 0.165], [7.165, 2.745, 1.665], [6.596, 0.966, 0.001], [2.988, 8.26, 0.45], [8.275, 8.762, 6.771], [2.131, 8.031, 3.638], [2.408, 9.732, 7.851], [7.29, 3.207, 4.681], [7.351, 4.845, 0.029], [5.09, 10.311, 7.591], [9.814, 9.747, 5.002], [2.264, 3.07, 0.763], [5.23, 8.382, 3.427], [6.494, 9.608, 9.922], [8.227, 2.688, 9.918], [1.766, 2.981, 6.082], [4.684, 5.865, 5.068], [8.578, 4.878, 3.129], [8.889, 0.716, 2.386], [3.594, 4.648, 7.302], [1.799, 10.183, 5.366], [9.011, 5.973, 6.232], [1.953, 7.116, 8.807], [7.744, 7.707, 4.074], [3.754, 10.581, 10.003], [5.753, 3.987, 9.047], [4.4, 8.035, 9.089], [10.213, 7.367, 3.71], [5.002, 3.431, 3.606], [8.335, 7.017, 1.435], [9.149, 0.167, 8.846], [0.275, 1.975, 3.258], [6.13, 0.907, 3.268], [6.121, 1.604, 8.083], [10.383, 3.796, 5.383], [0.269, 4.646, 2.656], [5.593, 7.249, 0.577], [1.083, 1.123, 9.437], [0.931, 4.708, 9.947], [0.115, 0.709, 6.731], [8.266, 3.442, 7.242], [2.736, 2.613, 3.909], [6.199, 5.809, 2.613], [3.228, 1.215, 7.408], [2.23, 5.601, 1.034], [4.091, 0.338, 4.811], [0.237, 7.325, 1.462], [4.63, 1.94, 9.954], [3.722, 5.54, 10.001], [0.102, 7.788, 5.888], [1.508, 0.468, 1.072], [2.064, 5.047, 4.494], [9.383, 5.349, 8.864], [3.877, 8.548, 5.794], [5.051, 3.993, 0.873], [1.001, 9.324, 10.305], [0.227, 9.985, 2.843], [10.553, 9.278, 8.011], [7.049, 9.551, 1.796], [3.936, 1.085, 1.625], [7.919, 0.764, 6.127], [2.614, 3.133, 8.915], [9.996, 5.313, 0.542], [9.365, 7.974, 10.261], [10.687, 2.899, 8.185], [5.11, 2.918, 6.272], [3.717, 6.499, 2.513]], "Ta": [[6.81, 7.728, 2.476], [4.261, 1.568, 3.343], [10.206, 9.557, 9.781], [6.565, 3.128, 10.625], [9.812, 6.106, 2.38], [3.557, 10.353, 6.406], [3.959, 7.384, 4.315], [8.596, 6.154, 10.312], [7.078, 2.361, 6.382], [5.469, 0.114, 9.301], [4.312, 5.664, 0.763], [6.85, 4.029, 3.016], [1.309, 1.808, 7.565], [0.89, 3.492, 4.291], [2.64, 8.769, 9.429], [7.18, 0.471, 1.805], [0.746, 4.134, 0.748], [2.028, 7.392, 1.744], [9.131, 7.707, 5.518], [10.869, 0.607, 1.953], [4.441, 2.973, 8.159], [2.178, 5.242, 8.633], [0.597, 9.066, 4.557], [9.935, 4.551, 7.151]]}}, "run_times": ["melt and quench on the learned potential PET-MAD-S 1.6 (with VASP's single points, to correct its pressure), 6 runs (99 to 102 atoms): 5,932 to 11,822 s each on 4 vCPUs (AMD EPYC).", "r²SCAN+rVV10 relaxation in VASP, 6 runs (99 to 102 atoms): 1,442 to 4,639 s each on 16 vCPUs (AMD EPYC, Intel Xeon).", "r²SCAN response to a field in VASP, 4 runs (99 to 102 atoms): 1,352 to 2,420 s each on 16 vCPUs (AMD EPYC, Intel Xeon).", "r²SCAN+rVV10 force constants in VASP, 4 runs (99 to 102 atoms): 958 to 1,081 s each on 16 vCPUs (AMD EPYC, Intel Xeon).", "r²SCAN+rVV10 elastic constants in VASP, 6 runs (99 to 102 atoms): 1,485 to 2,309 s each on 16 vCPUs (AMD EPYC, Intel Xeon).", "HSE06 levels in VASP, 4 runs (99 to 102 atoms): 262 to 393 s each on 16 vCPUs (AMD EPYC, Intel Xeon).", "r²SCAN optical spectrum in VASP, 4 runs (99 to 102 atoms): 606 to 2,046 s each on 16 vCPUs (AMD EPYC, Intel Xeon)."]}